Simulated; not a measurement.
{"formula": "C10H9ClN2O6", "space_group": "P-1", "property": "orbital make-up of the electronic states", "method": {"name": "r²SCAN+rVV10, with Löwdin's projections of the states", "program": "our DFT code", "known_error": "In our tests on 61 crystals, our DFT code and VASP agreed within 0.05 eV on a centre and 1 point on a share nine times in ten, but another choice of orbitals often changes a share by 10 to 60% of itself, and typically moves a centre by 0.1 eV, or by 0.3 for an early metal's d and 0.7 for a metal's p."}, "notes": ["Our DFT code projects the states on free atoms' orbitals, made orthogonal by Löwdin's method, and our own script averages over energy, so counts and shares are approximate.", "A shell's centre is the mean energy of the middle 80% of its filled states, over all its element's atoms, and its marks are the means around their 10% and 90% points. Its count includes its share of the bonds, so a formally empty shell has one too.", "Energies are from the valence-band top, and states are counted down to −12 eV. A shell may have gaps between its marks, so its centre is a mean and needn't be a level. Weight in a distant band can pull a mark far out, and the centre too.", "The shares of the highest filled and the lowest empty state are means over any states that are degenerate with them. Those within 0.3 eV can differ, since a flatter band nearby can outweigh that state.", "The rest of the states lies in shells that aren't named, such as most elements' outer s, or in no orbital, as between the atoms.", "The remaining notes are on the crystal's structure and ground state.", "In a crystal of molecules, the gap in r²SCAN+rVV10 was typically 35 to 45% narrower than by G₀W₀ in our tests."], "caution": "Some of these results are doubtful; see the notes after them.", "values": {"filled_shells": {"C 2p": {"electrons_per_atom": 2.7, "centre_eV": -4.17, "lower_mark_eV": -8.6, "upper_mark_eV": -0.9}, "H 1s": {"electrons_per_atom": 0.7, "centre_eV": -4.29, "lower_mark_eV": -10.0, "upper_mark_eV": -1.4}, "O 2p": {"electrons_per_atom": 4.4, "centre_eV": -3.09, "lower_mark_eV": -7.8, "upper_mark_eV": -0.5}, "N 2p": {"electrons_per_atom": 1.8, "centre_eV": -7.35, "lower_mark_eV": -8.4, "upper_mark_eV": -5.9}, "Cl 3p": {"electrons_per_atom": 5.0, "centre_eV": -2.76, "lower_mark_eV": -6.3, "upper_mark_eV": -0.7}}, "shares_within_0.3_eV_of_the_valence_band_top_percent": {"O 2p": 58, "C 2p": 31, "Cl 3p": 8, "H 1s": 1, "the rest": 2}, "shares_within_0.3_eV_of_the_conduction_band_bottom_percent": {"O 2p": 45, "N 2p": 27, "C 2p": 24, "Cl 3p": 1, "the rest": 3}, "shares_of_the_highest_filled_state_percent": {"C 2p": 58, "Cl 3p": 23, "O 2p": 18, "the rest": 1}, "shares_of_the_lowest_empty_state_percent": {"O 2p": 43, "C 2p": 27, "N 2p": 25, "Cl 3p": 1, "the rest": 3}}, "structure": {"cell": {"a": 4.543, "b": 10.67, "c": 12.772, "alpha": 68.53, "beta": 87.44, "gamma": 90.54}, "sites": [["C", "2i", 0.0464, 0.1692, 0.1374], ["C", "2i", 0.0419, 0.0256, 0.6979], ["C", "2i", 0.1054, 0.0338, 0.1971], ["C", "2i", 0.155, 0.761, 0.8217], ["C", "2i", 0.1571, 0.5657, 0.1973], ["C", "2i", 0.2254, 0.4474, 0.3012], ["C", "2i", 0.2468, 0.9601, 0.6553], ["C", "2i", 0.3074, 0.8269, 0.7188], ["C", "2i", 0.3562, 0.4869, 0.3915], ["C", "2i", 0.4616, 0.2404, 0.3267], ["H", "2i", -0.0172, 0.6233, 0.2184], ["H", "2i", 0.0326, 0.3805, 0.3353], ["H", "2i", 0.0837, 0.5321, 0.1315], ["H", "2i", 0.1948, 0.6565, 0.871], ["H", "2i", 0.1957, 0.5429, 0.4218], ["H", "2i", 0.352, 0.6316, 0.1648], ["H", "2i", 0.3572, 0.0124, 0.5736], ["H", "2i", 0.4156, 0.3986, 0.4624], ["H", "2i", 0.4487, 0.4479, 0.6428], ["O", "2i", 0.139, 0.2522, 0.6428], ["O", "2i", 0.2368, 0.1893, 0.9612], ["O", "2i", 0.2191, 0.8132, 0.4342], ["O", "2i", 0.2825, 0.3601, 0.0139], ["O", "2i", 0.3068, 0.1804, 0.4105], ["O", "2i", 0.4449, 0.3699, 0.2636], ["N", "2i", 0.0188, 0.8332, 0.3704], ["N", "2i", 0.2013, 0.2448, 0.029], ["Cl", "2i", 0.3503, 0.9431, 0.1507]], "relaxed_in": "r²SCAN+rVV10", "starting_structure": "a measured one from the Crystallography Open Database"}, "ground_state": {"method": "r²SCAN+rVV10", "program": "our DFT code", "energy_above_hull_meV_per_atom": 486, "magnetic_order": "none"}, "notes_on_the_results": {"notes": ["What a shell has below the lowest energy that is counted, as in the 2s bands of N, O and F, is left out, so its count can be short. That limit may run through a band here, so the marks and centres of H 1s may depend on it."]}, "run_times": {"this_property": ["Our DFT code, r²SCAN+rVV10 single point with density of states (56 atoms, 54 k-points, 360-point k-mesh for the density of states): 4.4 min on 16 vCPUs (Intel Xeon)."]}}